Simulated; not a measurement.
{"formula": "CdSe", "space_group": "F-43m", "property": "point defect", "of": {"defect": "interstitial Cd"}, "method": {"name": "DD-RSH-CAM supercell at one k-point, with the atoms held where r²SCAN+rVV10 left them after a search in PBEsol, and corrected for its size", "program": "VASP 6.6.1, with our DFT code for the band gap and the permittivities, and pydefect 0.10.1 for the correction", "known_error": "This sort of defect wasn't checked systematically, but donors' levels deeper than 0.1 eV were 0.4 eV from measured ones on average, and anion vacancies' 0.2 eV."}, "notes": ["Charges from +2 to 0 were calculated, in a supercell of 54 atoms whose images lie 12.9 Å apart. There, at one mean-value k-point, away from Γ, VASP relaxed eight defect structures with PBEsol, and then, with r²SCAN+rVV10, the best at each charge that the defect held. A relaxation stops, often at its first step in the second functional, once it is predicted to gain under 4 meV more in the first or 8 meV in the second, and that gain is counted. One that runs out of steps may have up to 50 meV left. The size correction (after Kumagai and Oba) uses a static permittivity of 9.9.", "VASP then ran DD-RSH-CAM on four of the defect's structures and on the perfect cell, with the atoms held. Those are the states that were stable in r²SCAN or might become so, and the hybrid hasn't tested any other charge. The valence-band top is the perfect cell's highest level, moved by r²SCAN's step from its k-point to the true top, and the gap of 2.0 eV is DD-RSH-CAM's by our DFT code. DD-RSH-CAM's share of exact exchange falls from 100% at short range to 15% at long range, which is the inverse of the crystal's electronic permittivity, and is half way between at 0.4 Å.", "Only the nearest neighbours are listed, so longer bonds may be left out.", "A shallow level's depth isn't the hybrid's own, since the model takes its mass and permittivity from the study in r²SCAN."], "caution": "Some of these results are doubtful; see the notes after them.", "structure": {"cell": {"a": 6.101}, "sites": [["Cd", "4a", 0, 0, 0], ["Se", "4c", 0.25, 0.25, 0.25]], "relaxed_in": "r²SCAN+rVV10", "starting_structure": "a calculated one from the Materials Project"}, "values": {"host_band_gap_eV": 2.02, "stable_charges": [2, 1, 0], "further_charges_may_be_stable": true, "transition_levels": [{"charges": "+2/+1", "above_valence_band_eV": 1.96, "below_conduction_band_eV": 0.06, "kind": "shallow donor"}, {"charges": "+1/0", "above_valence_band_eV": 2.0, "below_conduction_band_eV": 0.01, "kind": "shallow donor"}]}, "ground_state": {"method": "r²SCAN+rVV10", "program": "our DFT code", "energy_above_hull_meV_per_atom": 0, "magnetic_order": "none"}, "notes_on_the_results": {"notes": ["As the Fermi level rises through the gap, the defect's charge goes from +2 to +1, then 0. (+2/+1) is shallow: no deeper state of its electron was found, and a hydrogen-like model with a calculated band mass of 0.11 free-electron masses binds it by roughly 0.061 eV. (+1/0) is shallow: no deeper state of its electron was found, and a hydrogen-like model with a calculated band mass of 0.11 free-electron masses binds it by roughly 0.015 eV. No negative state was found to be stable in the gap.", "Counting from the valence-band top, the study from r²SCAN+rVV10's energies, in HSE06's gap of 1.5 eV, has (+2/+1) shallow, about 0.061 eV from the conduction-band bottom by a hydrogen-like model; (+1/0) shallow, about 0.015 eV from the conduction-band bottom by a hydrogen-like model.", "At a charge of +2, it has 4 Se at 2.66 Å and 6 Cd at 3.21 to 3.23 Å.", "No run was made at a negative charge, since the search stops where PBEsol shows no level of the defect's own for more electrons, so such a state isn't ruled out.", "These further numbers aren't settled. Another state at a charge of +1 isn't counted, since a carrier has a wide orbital, which in so small a cell gains too much by exchange with itself. If it is counted, then by DD-RSH-CAM's own states, at +2, +1 and 0, (+2/+1) lies 0.22 eV inside the conduction band. The energy of so spread an electron depends on the cell. At its one k-point, the perfect crystal's lowest empty level lies 1.21 eV above the conduction-band bottom, and the electron gains up to 0.24 eV by exchange with itself.", "The remaining notes are on the crystal's structure and ground state.", "At its size, the gap in r²SCAN+rVV10 is typically 20 to 40% too narrow, by our tests, and can be under half the real one."]}, "run_times": {"this_property": ["Our DFT code, r²SCAN DFPT permittivity and Born charges with their ground state (2 atoms, 7×7×7 k-mesh, 10×10×10 k-mesh for the density and further k-points of its own for the field's response): 21 s on 4 vCPUs (Intel Xeon).", "Our DFT code, RPA@r²SCAN dielectric matrix at one q-point with its ground state (2 atoms, 2×2×2 k-mesh, 510 empty bands, 150 eV screening cutoff): 4 s on 4 vCPUs (AMD EPYC).", "Our DFT code, DD-RSH-CAM single point (2 atoms, 7×7×7 k-mesh): 9 s on 16 vCPUs (AMD EPYC).", "Our DFT code, DD-RSH-CAM's screened stand-in single point with band energies (2 atoms, 7×7×7 k-mesh, bands at 1 k-point): 12 s on 16 vCPUs (AMD EPYC).", "Our DFT code, r²SCAN single point, 2 runs (2 atoms): 3 s (6×6×6 k-mesh) and 4 s (9×9×9 k-mesh) on 4 vCPUs (Intel Xeon).", "Our DFT code, r²SCAN single point with band energies, 3 runs (2 atoms): from 3 s (6×6×6 k-mesh, bands at 2 k-points) to 4 s (7×7×7 k-mesh, bands at 4 k-points) on 4 vCPUs, summing to 11 s.", "Our DFT code, HSE06 single point with band energies (2 atoms, 7×7×7 k-mesh, bands at 1 k-point): 12 s on 16 vCPUs (AMD EPYC).", "Our DFT code, r²SCAN DFPT Γ-point phonons, permittivity and Born charges with their ground state (2 atoms, 7×7×7 k-mesh, 10×10×10 k-mesh for the density and further k-points of its own for the field's response): 19 s on 4 vCPUs (AMD EPYC).", "pydefect, finite-size charge corrections, 10 runs: 2 to 4 s each on 4 vCPUs, summing to 27 s.", "Its runs, timed or not, include those on the perfect crystal, and the semilocal search for the defect's structures."]}}